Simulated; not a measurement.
{"formula": "Cs2USe3", "space_group": "Cmcm", "property": "magnetic ground state among collinear orders", "method": {"name": "r²SCAN+rVV10", "program": "dft", "known_error": "On compounds of Ce, Yb and the actinides in our tests, it told rightly whether a magnet has a net moment or is an antiferromagnet in 29 of 41, and gave moments to 30 of 43 that have no magnetic order. Its competing phases and elements may have used any of our builds. Put on one zero, their energies agreed within 0.13 meV per atom in nine of ten, but about one magnetic run in fifty ended in another state."}, "notes": ["The moments are spins alone, and a site's is that within a sphere whose radius is about 0.4 of its atom's shortest bond.", "A label such as Se1 counts that element's sites, in the structure's order.", "The values with spin–orbit coupling rest on a further run, with no atom moved and the spins started along c. All the others leave it out. A small change in an actinide's spin doesn't show that the coupling matters little.", "A partly filled 5f shell has several states in r²SCAN, and a calculation can end in one that is up to 0.1 eV per atom above the lowest, with another gap and another ranking of the magnetic orders.", "The moments on uranium are the spins alone, without the orbital moment, which opposes the spin and is usually as large or larger. The real moments on uranium, and their order, may be quite different, or they may vanish.", "r²SCAN puts the filled 5f levels of uranium too high and the empty ones too low, so the real gap may be much wider than r²SCAN's.", "With spin–orbit coupling a gap in r²SCAN+rVV10 is usually too narrow, so it needn't be nearer the real one than the gap without."], "caution": "Some of these results are doubtful; see the notes after them.", "structure": {"cell": {"a": 13.218, "b": 9.654, "c": 7.595}, "sites": [["Cs", "8g", 0.1542, 0.1633, 0.25], ["U", "4c", 0, 0.5835, 0.25], ["Se", "4c", 0, 0.8571, 0.25], ["Se", "8e", 0.3575, 0, 0]], "relaxed_in": "r²SCAN+rVV10", "starting_structure": "a calculated one, made by putting other elements into a structure from the Materials Project or the Crystallography Open Database and relaxing it with the learned potential PET-OMat"}, "values": {"magnetic_order": "antiferromagnetic", "kind_of_order_is_decided_in_this_method": true, "net_moment_μB_per_formula_unit": 0.0, "site_moments_μB": {"U": [1.88, -1.88], "Se1": [0.04, -0.04]}, "with_spin_orbit": {"sizes_of_spin_moments_μB": {"U": 1.77}}, "without_it_on_the_same_k_points": {"sizes_of_spin_moments_μB": {"U": 1.88}}, "list_of_orders": [{"order": "spins opposed in all of the U–U pairs at 4.13 Å and all at 8.18 Å", "energy_meV_per_magnetic_atom": -7.3}, {"order": "the ground state's order (spins opposed in all of the U–U pairs at 4.13 Å and none at 8.18 Å)", "energy_meV_per_magnetic_atom": -7.2}, {"order": "spins opposed in all of the U–U pairs at 4.13 Å and half at 8.18 Å", "energy_meV_per_magnetic_atom": -7.2}, {"order": "spins opposed in half of the U–U pairs at 4.13 Å and all at 8.18 Å", "energy_meV_per_magnetic_atom": -5.0}, {"order": "parallel spins", "energy_meV_per_magnetic_atom": 0}]}, "ground_state": {"method": "r²SCAN+rVV10", "program": "dft", "energy_above_hull_meV_per_atom": 40}, "notes_on_the_results": {"notes": ["By their coarse meshes of k-points, the list's energies can be several meV off.", "The crystal lies 40 meV per atom above another structure of this formula, one built by analogy with a form of K₂UTe₃, in space group C2/m.", "Spins are opposed in all of the U–U pairs at 4.13 Å. The spins form alternating (001) layers, 3.8 Å apart.", "This is the lowest state found from ten collinear starts. The list's distances and energies, per U, are from rougher runs with fewer k-points, on the structure relaxed from parallel spins. With the full k-points, and relaxed only where that promised a gain, this state lies 7.2 meV per U below parallel spins. Relaxing this order promised next to no gain, so its structure is the one to which the parallel start relaxed. The order that is lowest in the list has no final run to set against this one, so the pattern of the opposed spins is in doubt. The list leaves out further states, from −5.0 up."]}}